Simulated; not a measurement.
{"title": "HF turning OH into H₂O, with H₂O as the proton's relay, on hydroxylated monoclinic HfO₂(-111), with 2.3 terminal OH and 2.3 bridging OH per nm²", "sort": "an anion's removal by an acid", "process": "chemical etching, by neutral molecules or atoms in a vacuum, with no ions, light or solvent", "equation": "*Hf + *OH + HF(g) + H₂O(g) → *Hf–F + H₂O(g) + H₂O(g)", "notation": "A star marks an atom that is bound to the rest of the solid, a dot a dangling bond, and (g) one molecule or atom in the gas.", "surface": "hydroxylated monoclinic HfO₂(-111), with 2.3 terminal OH and 2.3 bridging OH per nm².", "molecules": ["HF, hydrogen fluoride", "H₂O, water"], "series": [{"series": "A molecule parts over two of the surface's atoms (the proton's relay: H₂O; the surface: hydroxylated monoclinic HfO₂(-111), with 2.3 terminal OH and 2.3 bridging OH per nm²; the atoms to which its halves are drawn: Hf and OH)", "what_changes": "the etchant", "here": "HF"}, {"series": "A molecule parts over two of the surface's atoms (the etchant: HF; the surface: hydroxylated monoclinic HfO₂(-111), with 2.3 terminal OH and 2.3 bridging OH per nm²; the atoms to which its halves are drawn: Hf and OH)", "what_changes": "the proton's relay", "here": "H₂O"}, {"series": "A molecule parts over two of the surface's atoms (the etchant: HF; the proton's relay: H₂O; the atoms to which its halves are drawn: a cation and OH)", "what_changes": "the surface and its site", "here": "hydroxylated monoclinic HfO₂(-111), with 2.3 terminal OH and 2.3 bridging OH per nm²; Hf and OH"}], "method": {"slab": "The slab was cut from the bulk crystal, with 3 trilayers, of which the lowest is held. Water was split on it, at places that were sought with the learned potential PET-MAD and ranked in r²SCAN+rVV10. Its back has the same ending, which is held too. For this record DFT relaxed all but the 45 held atoms of the slab's 126 (Hf₃₆H₁₂O₇₈), in a periodic cell of 11.87 by 12.09 Å at 114° (1.31 nm²) that is 27.5 Å high.", "dft": "Plane-wave PAW DFT, with a cutoff of 570 eV (around which the plane waves fade out), the Γ point alone, Gaussian smearing of 0.01 eV and a dipole correction. Each gas is one molecule in a box, at the same cutoff. Structures were converged on r²SCAN+rVV10's own forces, to 0.03 eV/Å unless a doubt says otherwise, by our optimiser, in which a learned potential only chooses the next point. Each energy is then a single point with a search for lower electronic states, magnetic ones included. The values in HSE06-D3(BJ), rev-vdW-DF2, RPBE and ωB97M-V are such single points on r²SCAN+rVV10's structures, and not those methods' own minima or saddles. RPBE has no dispersion term, so can put a state that dispersion binds, as it does a large adsorbed molecule, far too high.", "search": "Paths were searched with the potential PET-MAD (PET-MAD-S 1.6, learned from r²SCAN without spin), with D3(BJ) added. From 9 choices of reacting atoms it relaxed 128 poses with the bonds half made, tried to climb from 26 of them to saddles, and drove the bonds from 16 other starts, and found 16 paths, repeats included. The choices were of these sorts: over two bonded atoms; over two atoms that aren't bonded. One of the lowest paths was then tried in DFT. A lower path, or another reaction altogether, may exist. Any barrier between the gas and the path's start wasn't searched for in DFT. Beside those counts, a second search from 40 new starts, with another learned potential, offered DFT two further paths. The lowest product was also sought by a second search, from new starts.", "zero_point_terms": "They are harmonic, from the vibrations of 15 atoms at and around the reacting bonds, with all the others held."}, "known_errors": ["This sort of step hasn't been checked against measurements. Where 17 saddles from the same search were set against experiments, mostly for small molecules on silicon and metals, r²SCAN+rVV10's energy from the gas was off by 0.38 eV on average (70% of their mean size), and too low in 16.", "In a random 44 steps with a whole barrier, a harder search from another seed moved that by a mean 0.04 eV (3%), and lowered no highest saddle by over 0.05 eV, but in two it found only a barrier 0.3 or 0.5 eV (5 or 48%) higher. Of eight with a partial or stray path, it lowered one by 1.05 eV (75% of those barriers' mean). Of 11 with no barrier, it gave a saddle in one. ", "Energies are electronic ones, extrapolated to no smearing, with no zero-point, thermal or entropy terms and no spin–orbit coupling. They hold for this slab and coverage, and the slab's size wasn't varied for this case."], "doubts": ["A terminal OH can lean over to bridge two Hf at almost no change of energy, so an adsorbate can move it. On the like face of ZrO₂ every OH is bridging."], "reacting_bonds": {"mechanism_searched": "The molecule's F goes to Hf. Its H goes to OH, which leaves as H₂O. The proton goes by way of H₂O, which takes it and gives up one of its own.", "site_and_mechanism": "over two atoms that aren't bonded", "bonds_to_form": ["Hf100–F127", "O129–H128", "O123–H130"], "bonds_to_break": ["F127–H128", "O129–H130"], "bonds_free_to_break_or_stay": ["O123–Hf99"]}, "outcome": "No barrier was found along this path. DFT followed it downhill to the reacted state. It starts 0.73 eV below the reactants apart, with the gas's nearest atom 2.4 Å from one of the surface's. The gas can also stay whole, as the adsorbed complex, and the barrier from that is unknown. The step's largest rise is from the path's end to the products apart.", "values": [{"quantity": "barrier from the path's start to its end", "definition": "No saddle was found, in r²SCAN+rVV10. The other methods didn't test that.", "eV": {"r²SCAN+rVV10": 0.0}}, {"quantity": "largest rise", "definition": "Each method's own largest rise from one state to a later one, between the reactants and the products, among the states that it calculated. In r²SCAN+rVV10 it's from the path's end to the products apart. In r²SCAN+rVV10 its surface after the step lies 0.35 eV above the lowest product found, so a better way to the gas may need up to that much less.", "eV": {"r²SCAN+rVV10": 2.56, "HSE06-D3(BJ)": 2.36, "rev-vdW-DF2": 2.21, "RPBE": 1.08, "ωB97M-V": 2.49}, "agreement": "The slab's 4 methods with dispersion span 0.35 eV, or 14% of r²SCAN+rVV10's value.", "zero_point_term_to_add_eV": {"r²SCAN+rVV10": -0.24}}, {"quantity": "adsorption energy", "definition": "The energy of the adsorbed complex less that of the reactants apart. It's negative where the gas binds, before it reacts. Only places near the reacting sites were searched.", "eV": {"HSE06-D3(BJ)": -2.1, "rev-vdW-DF2": -2.0, "RPBE": -1.18, "ωB97M-V": -2.09}, "zero_point_term_to_add_eV": {"r²SCAN+rVV10": 0.22}}, {"quantity": "reaction energy", "definition": "The energy of the products apart less that of the reactants apart. It's negative where the step releases energy. The surface after was relaxed from this path's end, and may not be in its lowest form.", "eV": {"r²SCAN+rVV10": -0.21, "HSE06-D3(BJ)": -0.17, "rev-vdW-DF2": -0.19, "RPBE": -0.42, "ωB97M-V": -0.21}, "agreement": "The slab's 4 methods with dispersion agree on the sign, and span 0.04 eV, or 19% of r²SCAN+rVV10's value. RPBE, without dispersion, has the same sign as r²SCAN+rVV10.", "zero_point_term_to_add_eV": {"r²SCAN+rVV10": 0.0}}, {"quantity": "reaction energy to the lowest product found", "definition": "The same equation's energy, to the lowest product of a separate search over sites and conformers, which a learned potential proposed and DFT relaxed. No path to that product was calculated. This case's series take this value. Its route or site: over two atoms that aren't bonded. In it Hf99 is bonded to O94, O76, O110, O90, O103 and O87; Hf106 is bonded to F127, O94, O84, O117, O86, O111 and O112; F127 is bonded to Hf106.", "eV": {"r²SCAN+rVV10": -0.56, "HSE06-D3(BJ)": -0.52, "rev-vdW-DF2": -0.52, "RPBE": -0.71, "ωB97M-V": -0.53}, "agreement": "The slab's 4 methods with dispersion agree on the sign, and span 0.04 eV, or 7% of r²SCAN+rVV10's value. RPBE, without dispersion, has the same sign as r²SCAN+rVV10."}, {"quantity": "reaction energy before anything leaves", "definition": "The energy of the path's end less that of the reactants apart.", "eV": {"r²SCAN+rVV10": -2.77, "HSE06-D3(BJ)": -2.53, "rev-vdW-DF2": -2.4, "RPBE": -1.5, "ωB97M-V": -2.7}, "agreement": "The slab's 4 methods with dispersion agree on the sign, and span 0.37 eV, or 13% of r²SCAN+rVV10's value. RPBE, without dispersion, has the same sign as r²SCAN+rVV10.", "zero_point_term_to_add_eV": {"r²SCAN+rVV10": 0.24}}, {"quantity": "desorption energy of what leaves", "definition": "The energy of the products apart less that of the path's end. It includes the surface's relaxation afterwards, and no barrier to it was searched for. In r²SCAN+rVV10 its surface after the step lies 0.35 eV above the lowest product found, so a better way to the gas may need up to that much less.", "eV": {"r²SCAN+rVV10": 2.56, "HSE06-D3(BJ)": 2.36, "rev-vdW-DF2": 2.21, "RPBE": 1.08, "ωB97M-V": 2.49}, "agreement": "The slab's 4 methods with dispersion agree on the sign, and span 0.35 eV, or 14% of r²SCAN+rVV10's value. RPBE, without dispersion, has the same sign as r²SCAN+rVV10.", "zero_point_term_to_add_eV": {"r²SCAN+rVV10": -0.24}}], "states": {"about": "All of these are r²SCAN+rVV10's, unless a key names another method. An atom's number is its place in the cell, and a bonded neighbour is any atom within about 1.3 times the sum of the covalent radii, which at a saddle can be a mere contact. Energies count from the surface before the step, with any arriving gas far away. Stiff vibrations are the harmonic ones above 1300 cm⁻¹, of the atoms around the reacting bonds alone. A slab's gap and edges are those of the whole thin slab at its k-points, surface states and underside included, so they aren't the material's own. Where a molecule has no bound empty level, its LUMO is a state of its box. The dipole is the whole cell's, and is positive where its positive end is on top.", "in_order": [{"state": "the surface before the step", "is": "a minimum", "lengths_Å": {"O123–Hf99": 2.03}, "stiff_vibrations_per_cm": [3841], "bonded_neighbours_Å": {"Hf99": "O123 2.03, O94 2.07, O90 2.12, O103 2.15, O110 2.19, O87 2.19, O76 2.33", "Hf100": "O79 1.98, O103 2.10, O112 2.12, O94 2.13, O109 2.16, O88 2.24", "O123": "H126 0.96, Hf99 2.03"}, "bader_charges_e": {"Hf99": 2.72, "Hf100": 2.69, "O123": -1.25}, "gap_eV": {"r²SCAN+rVV10": 4.86, "HSE06-D3(BJ)": 5.98}, "band_edges_from_the_vacuum_eV": {"r²SCAN+rVV10": {"highest_filled": -7.01, "lowest_empty": -2.15}, "HSE06-D3(BJ)": {"highest_filled": -7.74, "lowest_empty": -1.76}}, "dipole_e_Å": 0.01}, {"state": "the first arriving gas", "is": "a molecule of HF", "lengths_Å": {"F127–H128": 0.92}, "stiff_vibrations_per_cm": [4095], "bonded_neighbours_Å": {"F127": "H128 0.92", "H128": "F127 0.92"}, "bader_charges_e": {"F127": -0.72, "H128": 0.72}, "homo_lumo_gap_eV": {"r²SCAN+rVV10": 9.73, "HSE06-D3(BJ)": 10.74}}, {"state": "the second arriving gas", "is": "a molecule of H₂O", "lengths_Å": {"O129–H130": 0.96}, "stiff_vibrations_per_cm": [1643, 3811, 3912], "bonded_neighbours_Å": {"O129": "H130 0.96, H131 0.96", "H130": "O129 0.96"}, "bader_charges_e": {"O129": -1.14, "H130": 0.57}, "homo_lumo_gap_eV": {"r²SCAN+rVV10": 7.22, "HSE06-D3(BJ)": 7.97}}, {"state": "the adsorbed complex", "is": "a minimum off the path, the lowest that was found with the gas whole, which may lie at another site", "lengths_Å": {"O129–H128": 2.98, "F127–H128": 1.0, "O129–H130": 0.99, "O129–Hf101": 2.24, "H128–O117": 1.43}, "stiff_vibrations_per_cm": [1692, 2546, 3160, 3365, 3839], "bonded_neighbours_Å": {"Hf101": "O80 2.08, O113 2.13, O105 2.14, O95 2.15, O111 2.17, O129 2.24, O89 2.25", "O117": "H120 1.02, Hf106 2.19, Hf93 2.24", "F127": "H128 1.00", "H128": "F127 1.00", "O129": "H130 0.99, H131 1.00, Hf101 2.24", "H130": "O129 0.99"}, "bader_charges_e": {"Hf101": 2.75, "O117": -1.34, "F127": -0.78, "H128": 0.72, "O129": -1.28, "H130": 0.66, "sum over the atoms from the gas": -0.04}, "gap_eV": {"r²SCAN+rVV10": 4.86, "HSE06-D3(BJ)": 5.99}, "dipole_e_Å": -0.14, "other_bonds_since_the_reactants": "Hf101–O129 formed"}, {"state": "the path's start", "is": "no minimum, but the point from which DFT's free relaxation began, as the potential's search placed it", "energy_eV": -0.73, "lengths_Å": {"Hf100–F127": 4.3, "O129–H128": 1.62, "O123–H130": 2.39, "F127–H128": 0.95, "O129–H130": 0.97, "O123–Hf99": 2.07}}, {"state": "the path's end", "is": "a minimum", "energy_eV": -2.77, "lengths_Å": {"Hf100–F127": 2.12, "O129–H128": 0.99, "O123–H130": 1.0, "F127–H128": 1.76, "O129–H130": 2.98, "O123–Hf99": 2.26}, "stiff_vibrations_per_cm": [1602, 1666, 3062, 3338, 3813, 3842], "bonded_neighbours_Å": {"Hf99": "O94 2.04, O90 2.11, O103 2.13, O110 2.15, O87 2.16, O76 2.17, O123 2.26", "Hf100": "O79 2.09, O112 2.11, O103 2.12, O109 2.14, O94 2.20, O88 2.28, F127 2.12", "O123": "H126 0.96, H130 1.00, Hf99 2.26", "F127": "Hf100 2.12", "H128": "O129 0.99", "O129": "H131 0.96, H128 0.99, Hf106 2.37", "H130": "O123 1.00"}, "bader_charges_e": {"Hf99": 2.73, "Hf100": 2.76, "O123": -1.25, "F127": -0.79, "H128": 0.65, "O129": -1.22, "H130": 0.67}, "gap_eV": {"r²SCAN+rVV10": 4.85, "HSE06-D3(BJ)": 5.89}, "dipole_e_Å": 0.38, "other_bonds_since_the_reactants": "Hf106–O129 formed"}, {"state": "the surface after the step", "is": "a minimum", "lengths_Å": {"Hf100–F127": 1.93}, "bonded_neighbours_Å": {"Hf99": "O94 2.02, O76 2.08, O110 2.10, O103 2.11, O90 2.12, O87 2.16", "F127": "Hf100 1.93"}, "bader_charges_e": {"Hf99": 2.68, "Hf100": 2.77, "F127": -0.74}, "gap_eV": {"r²SCAN+rVV10": 4.81, "HSE06-D3(BJ)": 5.94}, "band_edges_from_the_vacuum_eV": {"r²SCAN+rVV10": {"highest_filled": -7.21, "lowest_empty": -2.4}, "HSE06-D3(BJ)": {"highest_filled": -7.96, "lowest_empty": -2.02}}, "dipole_e_Å": -0.18}, {"state": "the first leaving gas", "is": "a molecule of H₂O", "lengths_Å": {"O123–H130": 0.96}, "stiff_vibrations_per_cm": [1642, 3811, 3914], "bonded_neighbours_Å": {"O123": "H130 0.96, H126 0.96", "H130": "O123 0.96"}, "bader_charges_e": {"O123": -1.14, "H130": 0.57}, "homo_lumo_gap_eV": {"r²SCAN+rVV10": 7.22, "HSE06-D3(BJ)": 7.97}}, {"state": "the second leaving gas", "is": "a molecule of H₂O", "lengths_Å": {"O129–H128": 0.96}, "stiff_vibrations_per_cm": [1642, 3813, 3914], "bonded_neighbours_Å": {"H128": "O129 0.96", "O129": "H131 0.96, H128 0.96"}, "bader_charges_e": {"H128": 0.57, "O129": -1.14}, "homo_lumo_gap_eV": {"r²SCAN+rVV10": 7.22, "HSE06-D3(BJ)": 7.97}}]}, "structures": {"about": "Positions in Å of the reacting groups and the atoms that hold them, with the vacuum along +z. The minima and saddles are r²SCAN+rVV10's. The slab is periodic in its plane, so two bonded atoms may be printed a cell apart.", "the path's start": "O76 1.63 5.63 12.52; O79 -1.05 6.67 12.87; O87 3.20 7.19 13.93; O88 -3.18 7.33 14.09; O90 2.43 3.66 14.10; O94 0.01 5.07 14.82; Hf99 1.99 5.61 14.83; Hf100 -1.11 6.89 14.84; O103 0.91 7.45 15.02; Hf106 -1.26 3.46 15.05; O109 -1.54 8.92 15.40; O110 4.07 5.24 15.42; O112 -2.34 5.33 15.57; O123 1.80 5.04 16.81; H126 2.69 4.93 17.15; F127 -1.09 6.88 19.14; H128 -0.40 6.33 19.51; O129 0.81 5.36 19.97; H130 1.29 5.23 19.14; H131 1.44 5.74 20.59", "the path's end": "O76 1.64 5.64 12.53; O79 -1.07 6.64 12.90; O87 3.23 7.22 13.89; O88 -3.20 7.35 14.11; O90 2.43 3.66 14.07; O94 0.03 5.05 14.88; Hf99 1.98 5.64 14.68; Hf100 -1.13 6.91 14.97; O103 0.91 7.47 14.87; Hf106 -1.27 3.48 15.14; O109 -1.56 8.97 15.40; O110 3.95 5.26 15.45; O112 -2.41 5.32 15.48; O123 1.65 5.63 16.91; H126 2.35 5.93 17.51; F127 -0.69 6.62 17.02; H128 -1.24 4.99 17.39; O129 -1.31 4.01 17.44; H130 0.79 6.10 17.12; H131 -2.16 3.85 17.87"}, "run_times": ["search for the step's paths with the learned potential PET-MAD and D3(BJ) (131 atoms): 2,782 s on 16 vCPUs (Intel Xeon).", "starts for a second search with the learned potential PET-MAD and D3(BJ) (131 atoms): 433 s on 8 vCPUs (AMD EPYC).", "searches for saddles and their ends with a learned potential, and not DFT (131 atoms): 175 s on one shared H100.", "single points on a second search's paths with the learned potential PET-MAD and D3(BJ) (131 atoms): 276 s on 4 vCPUs (AMD EPYC).", "r²SCAN+rVV10 relaxation, with the learned potential PET-MAD choosing the steps, 13 runs (125 to 131 atoms): 70 to 153 s each on 16 vCPUs (AMD EPYC, AMD EPYC 9755, Intel Xeon).", "r²SCAN+rVV10 single point, with a search for lower electronic states, 15 runs (125 to 131 atoms): 142 to 455 s each on 16 vCPUs (AMD EPYC, AMD EPYC 9755, Intel Xeon).", "r²SCAN+rVV10 relaxation of a molecule in the DFT code, with the learned potential PET-MAD choosing the steps, 4 runs (2 to 3 atoms): 11 to 25 s each on 8 vCPUs (AMD EPYC).", "r²SCAN+rVV10 single point of a molecule in the DFT code, with a search for lower electronic states, 4 runs (2 to 3 atoms): 12 to 21 s each on 8 vCPUs (AMD EPYC).", "r²SCAN+rVV10 search for saddles and their ends in the DFT code, with the learned potential PET-MAD choosing the steps (131 atoms): 492 s on 16 vCPUs (AMD EPYC).", "search for the lowest product with the learned potential PET-MAD and D3(BJ), 2 runs (128 to 131 atoms): 263 to 419 s each on 16 vCPUs (AMD EPYC, Intel Xeon).", "first guesses at the step's saddles with the learned potential PET-MAD and D3(BJ) (128 atoms): 283 s on 16 vCPUs (Intel Xeon).", "relaxations with a learned potential, and not DFT (125 atoms): 23 s on one shared H100.", "checks of the proposed structures with the learned potential PET-MAD and D3(BJ) (128 atoms): 33 s on 8 vCPUs (Intel Xeon).", "relaxations with the learned potential PET-MAD and D3(BJ) (125 atoms): 54 s on 8 vCPUs (AMD EPYC).", "rev-vdW-DF2 single point, with a search for lower electronic states, 2 runs (125 to 126 atoms): 72 to 81 s each on 16 vCPUs (AMD EPYC).", "RPBE single point, with a search for lower electronic states, 2 runs (125 to 126 atoms): 57 to 81 s each on 16 vCPUs (AMD EPYC).", "HSE06-D3(BJ) single point, with a search for lower electronic states (125 atoms): 24 s on one H200.", "ωB97M-V single point, with a search for lower electronic states (125 atoms): 59 s on one H100.", "rev-vdW-DF2 single point of a molecule in the DFT code, with a search for lower electronic states, 4 runs (2 to 3 atoms): 9 to 20 s each on 8 vCPUs (AMD EPYC).", "RPBE single point of a molecule in the DFT code, with a search for lower electronic states, 4 runs (2 to 3 atoms): 6 to 13 s each on 8 vCPUs (AMD EPYC).", "HSE06-D3(BJ) single point of a molecule in the DFT code, with a search for lower electronic states, 4 runs (2 to 3 atoms): 12 to 19 s each on 8 vCPUs (AMD EPYC).", "ωB97M-V single point of a molecule in the DFT code, with a search for lower electronic states, 4 runs (2 to 3 atoms): 30 to 58 s each on 8 vCPUs (AMD EPYC).", "HSE06-D3(BJ) single point, with a search for lower electronic states (126 atoms): 22 s on one H100.", "ωB97M-V single point, with a search for lower electronic states (126 atoms): 56 s on one H200.", "rev-vdW-DF2 single points on 3 structures in the DFT code, with a search for lower electronic states (131 atoms): 273 s on 16 vCPUs (AMD EPYC).", "RPBE single points on 3 structures in the DFT code, with a search for lower electronic states (131 atoms): 245 s on 16 vCPUs (AMD EPYC).", "HSE06-D3(BJ) single points on 3 structures in the DFT code, with a search for lower electronic states (131 atoms): 61 s on one H100.", "ωB97M-V single points on 3 structures in the DFT code, with a search for lower electronic states (131 atoms): 176 s on one H200.", "r²SCAN+rVV10 force constants by finite differences in the DFT code, 4 runs (125 to 131 atoms): 615 to 1,389 s each on 16 vCPUs (AMD EPYC).", "r²SCAN+rVV10 force constants by finite differences in the DFT code, 4 runs (2 to 3 atoms): 25 to 65 s each on 8 vCPUs (AMD EPYC)."]}